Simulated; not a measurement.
{"formula": "Hf3CuGa3", "space_group": "C2/m", "property": "plasma frequency and Fermi velocity", "method": {"name": "r²SCAN", "program": "The DFT code and BoltzTraP2 26.3.1", "known_error": "In our tests on 28 metals, its plasma frequencies missed the measured ones by 13% in the median and were mostly too high, most of all in the magnets Fe and FeSn, at 1.7 and 2.6 times the measured."}, "notes": ["BoltzTraP2 interpolated the bands from 1796 irreducible k-points. The sums over the Fermi surface are at 300 K, without spin–orbit coupling. The plasma frequency is Drude's, unscreened. All electrons are taken to have one mean free path λ, which isn't calculated. Correlations that make electrons heavier are left out."], "values": {"plasma_frequency_eV": 2.84, "rms_fermi_velocity_1e5_m_per_s": 2.91, "resistivity_times_mean_free_path_1e-16_ohm_m2": 19.7, "lowest_plasma_frequency_eV": 2.71, "highest_plasma_frequency_eV": 3.06, "resistivity_times_mean_free_path_along_best_axis_1e-16_ohm_m2": 16.4, "resistivity_times_mean_free_path_along_worst_axis_1e-16_ohm_m2": 22.8}, "structure": {"cell": {"a": 9.98, "b": 3.964, "c": 13.033, "beta": 109.34}, "sites": [["Hf", "4i", 0.0228, 0, 0.3756], ["Hf", "4i", 0.1064, 0, 0.9209], ["Hf", "4i", 0.2403, 0, 0.2243], ["Cu", "4i", 0.2629, 0, 0.6089], ["Ga", "4i", 0.3657, 0, 0.455], ["Ga", "4i", 0.3836, 0, 0.926], ["Ga", "4i", 0.4755, 0, 0.7693]], "relaxed_in": "r²SCAN", "starting_structure": "a calculated one from the Alexandria database"}, "ground_state": {"method": "r²SCAN", "program": "dft", "energy_above_hull_meV_per_atom": 22, "magnetic_order": "none"}, "notes_on_the_results": {"notes": ["The plasma frequency is 3.06 eV at 8° from [10−1], 2.72 at 22° from the normal to the bc plane and 2.71 along b, with a root mean square of 2.84. On their own k-mesh, these sums have 0.63 states per eV and atom at the Fermi level.", "The resistivity times λ is 16.4 × 10⁻¹⁶ Ω m² along c, 21.2 normal to the bc plane and 22.8 along b, with a harmonic mean of 19.7."]}, "run_times": {"this_property": ["r²SCAN single point with band energies, 8 runs (14 atoms, 200 k-points): from 14 s (bands at 82 k-points) to 73 s (bands at 898 k-points) on 16 vCPUs (AMD EPYC), summing to 6.1 min.", "BoltzTraP2, band interpolation and Boltzmann transport, 4 runs (14 atoms, 8 bands): from 4 s (82 irreducible k-points) to 20 s (1,796 irreducible k-points) on 4 vCPUs (AMD EPYC), summing to 33 s.", "Together these used 99 vCPU-minutes."]}}